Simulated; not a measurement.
{"formula": "C14H10MnN6Ni", "space_group": "C2/m", "property": "orbital make-up of the electronic states", "method": {"name": "r²SCAN+rVV10, with Löwdin's projections of the states", "program": "our DFT code", "known_error": "In our tests on 61 crystals, our DFT code and VASP agreed within 0.05 eV on a centre and 1 point on a share nine times in ten, but another choice of orbitals often changes a share by 10 to 60% of itself, and typically moves a centre by 0.1 eV, or by 0.3 for an early metal's d and 0.7 for a metal's p."}, "notes": ["Our DFT code projects the states on free atoms' orbitals, made orthogonal by Löwdin's method, and our own script averages over energy, so counts and shares are approximate.", "A shell's centre is the mean energy of the middle 80% of its filled states, over all its element's atoms, and its marks are the means around their 10% and 90% points. Its count includes its share of the bonds, so a formally empty shell has one too.", "What a shell has below the lowest energy that is counted, as in the 2s bands of N, O and F, is left out, so its count can be short.", "Energies are from the valence-band top, and states are counted down to −12 eV. A shell may have gaps between its marks, so its centre is a mean and needn't be a level. Weight in a distant band can pull a mark far out, and the centre too.", "The shares of the highest filled and the lowest empty state are means over any states that are degenerate with them. Those within 0.3 eV can differ, since a flatter band nearby can outweigh that state.", "The rest of the states lies in shells that aren't named, such as most elements' outer s, or in no orbital, as between the atoms. Most metals' empty p shells aren't projected on, so their neighbours' counts and shares take in part of that weight.", "The remaining notes are on the crystal's structure and ground state.", "Without a U, the gap in r²SCAN+rVV10 of a compound with moments on an open d shell can be several times too narrow.", "r²SCAN+rVV10 can choose the wrong magnetic order, or give one to a crystal that really has none."], "values": {"filled_shells": {"Mn 3d": {"electrons_per_atom": 5.2, "centre_eV": -2.05, "lower_mark_eV": -5.3, "upper_mark_eV": -0.1}, "Ni 3d": {"electrons_per_atom": 8.6, "centre_eV": -2.82, "lower_mark_eV": -6.4, "upper_mark_eV": -1.6}, "C 2p": {"electrons_per_atom": 2.6, "centre_eV": -5.58, "lower_mark_eV": -9.1, "upper_mark_eV": -2.7}, "N 2p": {"electrons_per_atom": 3.5, "centre_eV": -4.8, "lower_mark_eV": -7.5, "upper_mark_eV": -2.8}, "H 1s": {"electrons_per_atom": 0.6, "centre_eV": -6.82, "lower_mark_eV": -9.8, "upper_mark_eV": -4.2}}, "shares_within_0.3_eV_of_the_valence_band_top_percent": {"Mn 3d": 59, "N 2p": 21, "C 2p": 5, "H 1s": 2, "Ni 3d": 1, "the rest": 12}, "shares_within_0.3_eV_of_the_conduction_band_bottom_percent": {"C 2p": 46, "N 2p": 28, "Mn 3d": 11, "H 1s": 3, "Ni 3d": 1, "the rest": 12}, "shares_of_the_highest_filled_state_percent": {"Mn 3d": 58, "N 2p": 22, "C 2p": 5, "H 1s": 2, "Ni 3d": 1, "the rest": 11}, "shares_of_the_lowest_empty_state_percent": {"C 2p": 39, "N 2p": 30, "Mn 3d": 12, "H 1s": 4, "the rest": 14}}, "structure": {"cell": {"a": 15.488, "b": 7.238, "c": 6.935, "beta": 107.54}, "sites": [["Mn", "2a", 0, 0, 0], ["Ni", "2d", 0, 0.5, 0.5], ["C", "4i", 0.1553, 0, 0.7805], ["C", "4i", 0.2077, 0, 0.1279], ["C", "4i", 0.2427, 0, 0.7666], ["C", "4i", 0.2969, 0, 0.127], ["C", "4i", 0.3153, 0, 0.9433], ["C", "8j", 0.0277, 0.322, 0.341], ["N", "4i", 0.1379, 0, 0.9584], ["N", "8j", 0.0424, 0.21, 0.235], ["H", "4i", 0.097, 0, 0.6461], ["H", "4i", 0.1902, 0, 0.2679], ["H", "4i", 0.2539, 0, 0.6197], ["H", "4i", 0.3512, 0, 0.2694], ["H", "4i", 0.3844, 0, 0.9376]], "relaxed_in": "r²SCAN+rVV10", "starting_structure": "a measured one from the Crystallography Open Database"}, "ground_state": {"method": "r²SCAN+rVV10", "program": "our DFT code", "energy_above_hull_meV_per_atom": 228, "magnetic_order": "antiferromagnetic"}, "notes_on_the_results": {"notes": ["The remaining notes are on the crystal's structure and ground state.", "Its volume ends 7% smaller than in the measured structure from which it began. The calculation leaves out thermal and zero-point expansion."]}, "run_times": {"this_property": ["Our DFT code, r²SCAN+rVV10 single point with density of states (64 atoms, 4×4×4 k-mesh, 9×9×9 k-mesh for the density of states, spin-polarised): 5.0 min on 16 vCPUs (AMD EPYC)."]}}